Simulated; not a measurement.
{"formula": "ZnMoO4", "space_group": "P2/c", "property": "Seebeck coefficient against doping and temperature", "of": {"carriers": "holes"}, "method": {"name": "Boltzmann equation at a constant relaxation time, on HSE06's bands with spin–orbit coupling, as our own script fitted them to its levels and r²SCAN's", "program": "The DFT code and BoltzTraP2 26.3.1"}, "notes": ["BoltzTraP2 interpolated the bands from 376 k-points that symmetry leaves distinct, and misses further points near the edges by about 1 meV.", "Each mass is that of one parabolic band with as many holes and the same conductivity or Seebeck coefficient.", "The values without an axis are for grains of all orientations side by side. In so low a symmetry the axes are the conductivity's principal ones, which are found anew at each doping and temperature.", "While one sign of carrier conducts, the coefficient depends on how the relaxation time changes with energy, and not on its length. The second set of values has scattering in proportion to the density of states, which in doped crystals missed measurements by more, nearly always falling short, and sometimes had the wrong sign.", "Doping only moves the Fermi level in the static crystal's bands, which is crude at 10²¹ per cm³. Phonon drag and polarons are left out, and whether the crystal can be so doped or so heated isn't calculated.", "The remaining notes are on the crystal's structure and ground state.", "The gap in r²SCAN is typically 20 to 30% too narrow, by our tests."], "caution": "Some of these results are doubtful; see the notes after them.", "structure": {"cell": {"a": 4.677, "b": 5.742, "c": 4.869, "beta": 90.12}, "sites": [["Zn", "2e", 0, 0.1873, 0.25], ["Mo", "2f", 0.5, 0.6898, 0.25], ["O", "4g", 0.2444, 0.1233, 0.5942], ["O", "4g", 0.2825, 0.3945, 0.0598]], "relaxed_in": "r²SCAN", "starting_structure": "a calculated one from the Materials Project"}, "values": {"net_doping_per_cm3": [1e+18, 1e+19, 1e+20, 1e+21], "seebeck_coefficient_microvolt_per_K": {"300 K": [736, 538, 340, 153], "600 K": [807, 609, 411, 215], "900 K": [844, 646, 448, 250]}, "seebeck_coefficient_with_scattering_by_density_of_states_microvolt_per_K": {"300 K": [691, 493, 296, 113], "600 K": [766, 568, 370, 176], "900 K": [809, 611, 413, 216]}, "seebeck_coefficient_by_axis_microvolt_per_K": {"best conducting": {"300 K": [722, 524, 326, 141], "600 K": [795, 596, 398, 204], "900 K": [834, 636, 437, 241]}, "second": {"300 K": [754, 556, 359, 168], "600 K": [821, 623, 424, 226], "900 K": [854, 655, 457, 258]}, "third": {"300 K": [744, 545, 347, 155], "600 K": [812, 614, 416, 220], "900 K": [850, 651, 453, 256]}}, "conductivity_over_relaxation_time_1e18_per_ohm_m_s": {"300 K": [0.012, 0.12, 1.2, 11], "600 K": [0.0094, 0.094, 0.94, 8.9], "900 K": [0.0076, 0.076, 0.75, 7.2]}, "conductivity_over_relaxation_time_by_axis_1e18_per_ohm_m_s": {"best conducting": {"300 K": [0.018, 0.18, 1.7, 16], "600 K": [0.013, 0.13, 1.3, 12], "900 K": [0.0098, 0.098, 0.98, 9.2]}, "second": {"300 K": [0.0099, 0.099, 1.0, 10], "600 K": [0.0093, 0.093, 0.93, 9.0], "900 K": [0.0079, 0.079, 0.78, 7.6]}, "third": {"300 K": [0.0071, 0.071, 0.71, 7.0], "600 K": [0.0061, 0.061, 0.6, 5.8], "900 K": [0.005, 0.05, 0.5, 4.8]}}, "fermi_level_below_the_valence_band_top_eV": {"300 K": [-0.16, -0.1, -0.04, 0.04], "600 K": [-0.38, -0.26, -0.14, -0.01], "900 K": [-0.61, -0.43, -0.25, -0.07]}, "conductivity_mass_in_electron_masses": {"300 K": [2.4, 2.4, 2.4, 2.6], "600 K": [3.0, 3.0, 3.0, 3.2], "900 K": [3.7, 3.7, 3.7, 3.9]}, "seebeck_mass_in_electron_masses": {"300 K": [6.5, 6.5, 6.5, 6.3], "600 K": [5.7, 5.7, 5.7, 5.5], "900 K": [5.0, 5.0, 5.0, 4.9]}, "highest_power_factor_over_relaxation_time_1e10_W_per_m_K2_s": {"300 K": 26, "600 K": 41, "900 K": 45}, "doping_at_that_power_factor_per_cm3": {"300 K": 9e+20, "600 K": 1e+21, "900 K": 1e+21}, "seebeck_coefficient_at_that_power_factor_microvolt_per_K": {"300 K": 158, "600 K": 215, "900 K": 250}, "gap_of_these_bands_eV": 3.56}, "ground_state": {"method": "r²SCAN", "program": "dft", "energy_above_hull_meV_per_atom": 0, "magnetic_order": "none"}, "notes_on_the_results": {"notes": ["The bands are r²SCAN's, corrected by a fit to HSE06's own levels at 45 k-points. Near the edges the fit misses a point that is left out of it by about 6 meV, on average.", "The bands have a gap of 3.56 eV, against a gap of 2.53 eV in r²SCAN with spin–orbit coupling.", "Within 0.3 eV of their top, the valence bands have maxima at a point near k = (0.05, 0.11, −0.24) (2 valleys), at the zone-boundary point k = (0, 0.5, 0) (one valley, 0.01 eV lower), at a point near k = (0.26, 0.5, 0.39) (2 valleys, 0.07 eV lower), at the zone-boundary point k = (0.5, 0, 0) (one valley, 0.13 eV lower) and further off at other points. Here k is in the reciprocal axes of the conventional cell. Valleys with a barrier of under 15 meV between them count as one.", "The highest power factor is sought among the dopings of 10¹⁷ to 10²¹ per cm³ that give the coefficient the carriers' own sign, and leave the Fermi level within 0.5 eV of the gap. At 600 and 900 K it is still rising at one of those limits."], "on_the_method": {"known_error": "In our only tests with gaps over 1 eV in r²SCAN, on three oxides and TiCoSb, whose gaps reach 2.2 eV, it fell short of all 14 measured coefficients, typically by a third."}}, "run_times": {"this_property": ["r²SCAN+SOC single point with band energies, 8 runs (12 atoms, 72 k-points): from 7 s (bands at 14 k-points) to 23 s (bands at 98 k-points) on 16 vCPUs (AMD EPYC), summing to 2.0 min.", "Gaussian-process model of a hybrid's correction to the bands, 3 runs: 2 to 3 s each on 4 vCPUs (AMD EPYC), summing to 7 s.", "HSE06+SOC single point with band energies, 2 runs (12 atoms, 36 k-points, light settings): 71 s (bands at 18 k-points) and 82 s (bands at 13 k-points) on 16 vCPUs (AMD EPYC).", "BoltzTraP2, band interpolation and Boltzmann transport (12 atoms, 11 bands, 376 irreducible k-points): 10 s on 4 vCPUs (AMD EPYC).", "BoltzTraP2, band interpolation and search for valleys (12 atoms, 11 bands, 376 irreducible k-points): 5 s on 4 vCPUs (AMD EPYC).", "Together these used 74 vCPU-minutes."]}}